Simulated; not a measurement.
{"formula": "HoRu2Si2", "space_group": "I4/mmm", "property": "orbital make-up of the electronic states", "method": {"name": "r²SCAN, with Löwdin's projections of the states", "program": "our DFT code", "known_error": "In our tests on 61 crystals, our DFT code and VASP agreed within 0.05 eV on a centre and 1 point on a share nine times in ten, but another choice of orbitals often changes a share by 10 to 60% of itself, and typically moves a centre by 0.1 eV, or by 0.3 for an early metal's d and 0.7 for a metal's p."}, "notes": ["Our DFT code projects the states on free atoms' orbitals, made orthogonal by Löwdin's method, and our own script averages over energy, so counts and shares are approximate.", "A shell's centre is the mean energy of the middle 80% of its filled states, over all its element's atoms, and its marks are the means around their 10% and 90% points. Its count includes its share of the bonds, so a formally empty shell has one too.", "Energies are from the Fermi level, and states are counted down to −12 eV, or −17 for Ho 5d and Si 3p. A shell may have gaps between its marks, so its centre is a mean and needn't be a level. Weight in a distant band can pull a mark far out, and the centre too.", "Densities of states are of both spins, and are converged to about 5%, except beside narrow peaks and in dips. Those at the Fermi level are averaged over about 0.1 eV, so beside a steep edge they take in its tail.", "The rest of the states lies in shells that aren't named, such as most elements' outer s, or in no orbital, as between the atoms. Most metals' empty p shells aren't projected on, so their neighbours' counts and shares take in part of that weight.", "The d shell of Ho is wide enough to take in part of the neighbours' states, so its weight in the filled states and at the Fermi level can be too high.", "The remaining notes are on the crystal's structure and ground state.", "Ho is calculated as trivalent, with its 4f electrons held in the core, so their moment and levels are left out. Its PAW file is pslibrary's, regenerated with an added f projector that was set by agreement with VASP."], "structure": {"cell": {"a": 4.156, "c": 9.481}, "sites": [["Ho", "2a", 0, 0, 0], ["Ru", "4d", 0, 0.5, 0.25], ["Si", "4e", 0, 0, 0.3679]], "relaxed_in": "r²SCAN", "starting_structure": "a measured one from the Crystallography Open Database"}, "values": {"filled_shells": {"Ho 5d": {"electrons_per_atom": 2.0, "centre_eV": -2.83, "lower_mark_eV": -7.6, "upper_mark_eV": -0.3}, "Ru 4d": {"electrons_per_atom": 7.6, "centre_eV": -2.5, "lower_mark_eV": -5.1, "upper_mark_eV": -0.8}, "Si 3p": {"electrons_per_atom": 2.7, "centre_eV": -3.6, "lower_mark_eV": -6.1, "upper_mark_eV": -1.2}}, "states_at_the_fermi_level_per_eV_per_atom": 0.42, "mean_states_per_eV_per_atom_in_ranges_from_the_fermi_level": {"−1.5 to 0 eV": 0.78, "−0.3 to 0 eV": 0.54, "0 to 0.3 eV": 0.38, "0 to 1.5 eV": 0.32}, "shares_at_the_fermi_level_percent": {"Ru 4d": 46, "Ho 5d": 25, "Si 3p": 16, "the rest": 12}, "states_at_the_fermi_level_per_eV_per_atom_of_its_element": {"Ho 5d": 0.53, "Ru 4d": 0.48, "Si 3p": 0.17}}, "ground_state": {"method": "r²SCAN", "program": "our DFT code", "energy_above_hull_meV_per_atom": 0, "magnetic_order_without_4f_moments": "none"}, "notes_on_the_results": {"notes": ["Within 1.5 eV of the Fermi level the density of states, per eV and atom and averaged over about 0.1 eV, is highest (1.17) at the lower end of that range. Within 1.5 eV of the Fermi level it is lowest (0.27) at +0.85 eV."]}, "run_times": {"this_property": ["Our DFT code, r²SCAN single point with density of states (5 atoms, 9×9×9 k-mesh, 17×17×17 k-mesh for the density of states): 21 s on 4 vCPUs (AMD EPYC)."]}}